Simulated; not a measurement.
{"formula": "Rb2AgCuF6", "space_group": "Fm-3m", "property": "magnetic ground state among collinear orders", "method": {"name": "r²SCAN", "program": "dft", "known_error": "On insulators without a U in our tests, it told rightly whether a magnet has a net moment or is an antiferromagnet in 124 of 135, missed measured ordered moments by 0.4 μB on average, and gave an order to 9 of 22 that really have none. Its competing phases and elements may have used any of our builds. Put on one zero, their energies agreed within 0.13 meV per atom in nine of ten, but about one magnetic run in fifty ended in another state."}, "notes": ["The moments are spins alone, and a site's is that within a sphere whose radius is about 0.4 of its atom's shortest bond."], "caution": "Some of these results are doubtful; see the notes after them.", "values": {"magnetic_order": "antiferromagnetic", "kind_of_order_is_decided_in_this_method": true, "net_moment_μB_per_formula_unit": 0.0, "site_moments_μB": {"Ag": [0.08, -0.08], "Cu": [1.04, -1.04], "F": [0.09, -0.09]}, "list_of_orders": [{"order": "spins opposed in half of the Cu–Cu pairs at 5.99 Å", "energy_meV_per_magnetic_atom": -49}, {"order": "the ground state's order (spins opposed in 2/3 of the Cu–Cu pairs at 5.99 Å)", "energy_meV_per_magnetic_atom": -47}, {"order": "parallel spins", "energy_meV_per_magnetic_atom": 0}, {"order": "no moments", "energy_meV_per_magnetic_atom": 442}]}, "structure": {"cell": {"a": 8.465}, "sites": [["Rb", "8c", 0.25, 0.25, 0.25], ["Ag", "4a", 0, 0, 0], ["Cu", "4b", 0.5, 0.5, 0.5], ["F", "24e", 0.2719, 0, 0]], "relaxed_in": "r²SCAN", "starting_structure": "a calculated one from the Open Quantum Materials Database"}, "ground_state": {"method": "r²SCAN", "program": "dft", "energy_above_hull_meV_per_atom": 0}, "notes_on_the_results": {"notes": ["By their coarse meshes of k-points, the list's energies can be several meV off.", "Spins are opposed in 2/3 of the Cu–Cu pairs at 5.99 Å and in none at 8.47 Å. The spins form alternating (100) layers, 4.2 Å apart.", "This is the lowest state found from four collinear starts. The list's distances and energies, per Cu, are from rougher runs with fewer k-points, on the structure relaxed from parallel spins. With the two compared states relaxed and with the full k-points, this state lies 52 meV per Cu below parallel spins. The order that is lowest in the list ends 2.3 meV per Cu above this one. In the list, the state at +442 is a metal.", "By our own fit to the orders' energies, the Cu–Cu pairs at 5.99 Å favour opposed spins, yet this order has 1/3 of them parallel. So a non-collinear order, which this search leaves out, may be lower on the undistorted crystal, although this order's distortion can make up for that.", "In its magnetic order, a distortion strains the crystal by up to 0.8% and shifts atoms by up to 0.02 Å, which is averaged out in the structure that is given.", "Without a U, the gap in r²SCAN of a compound with moments on an open d shell can be several times too narrow."]}}